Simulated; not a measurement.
{"formula": "CoB", "space_group": "Pnma", "property": "thermal expansion", "method": {"name": "the quasi-harmonic approximation to first order (Grüneisen's relation), by finite displacements in r²SCAN", "program": "The DFT code for the forces and stresses, with our own scripts for the phonons and their sums", "known_error": "In our test of r²SCAN on 24 metals, mostly elements, the mean coefficient near 300 K was typically 10% from the measured one, and nine in ten were within 27%, while along an axis r²SCAN and PBEsol differed by up to 7 × 10⁻⁶/K in seven metals, and by 17 in a layered one."}, "notes": ["The phonons are frozen waves at one special wavevector, in a supercell of 32 atoms, with the crystal pulled and pushed by up to 0.8%.", "The modes and the stiffness are kept as at 0 K, so above 300 K a real crystal's coefficient usually rises further than these do.", "The full quasi-harmonic approximation, which lets the crystal soften as it swells and here, as a simplification, takes each frequency as a straight line in the strain, is no surer than the first order.", "In our test, a finer set of wavevectors typically moved the Grüneisen parameter of a group of modes by under 0.1, but by up to 0.4, and its mean frequency by up to 6%.", "The listed modes are at the volume of 0 K, and their Grüneisen parameters are for pressure from all sides. A single mode's is less sure than a group's, above all at a low frequency.", "In a metal the axes are much less sure than their mean.", "Left out are defects, melting and other changes of phase, and any anharmonicity beyond the modes' shift with strain.", "A mean coefficient is over the directions, and at one temperature unless a range is named. The bulk moduli are Reuss's bound. Those at 0 and 300 K are the static lattice's at those temperatures' volumes, so they have only the softening that comes from swelling. The modes are grouped by frequency, and their Grüneisen parameters are weighted by heat capacity. Those, the thermal pressures and any compliances are at the volume of 0 K with zero-point motion, and the mean coefficient is the thermal pressure over three times the modulus there.", "Wavevectors q are in the reciprocal axes of the conventional cell."], "caution": "Some of these results are doubtful; see the notes after them.", "structure": {"cell": {"a": 5.114, "b": 3.044, "c": 3.881}, "sites": [["Co", "4c", 0.1771, 0.25, 0.1275], ["B", "4c", 0.0323, 0.25, 0.6251]], "relaxed_in": "r²SCAN", "starting_structure": "a measured one from the Crystallography Open Database"}, "values": {"mean_linear_expansion_at_300_K_1e-6_per_K": 7.5, "expansion_by_axis_at_300_K_1e-6_per_K": {"a": 12.0, "b": 2.0, "c": 8.5}, "thermal_pressure_by_axis_at_300_K_MPa_per_K": {"a": 7.4, "b": 5.8, "c": 7.9}, "compliances_at_0_K_per_TPa": {"S11": 3.73, "S22": 2.85, "S33": 2.55, "S12": -1.26, "S13": -1.07, "S23": -0.63}, "mean_linear_expansion_by_temperature_1e-6_per_K": {"100 K": 2.4, "200 K": 5.7, "300 K": 7.5, "400 K": 8.5, "500 K": 9.1, "700 K": 9.7, "1000 K": 10.2, "1300 K": null}, "mean_linear_expansion_from_300_to_1000_K_1e-6_per_K": 9.4, "fully_quasi_harmonic_expansion_at_300_K_1e-6_per_K": 7.8, "electrons_part_of_expansion_1e-6_per_K": 0.1, "mean_gruneisen_parameter_at_300_K": 1.79, "mean_frequency_by_half_of_the_modes_cm-1": {"lower": 242, "upper": 586}, "gruneisen_parameter_by_half_of_the_modes": {"lower": 1.9, "upper": 1.6}, "part_of_mean_expansion_by_half_of_the_modes_1e-6_per_K": {"lower": 4.8, "upper": 2.5}, "thermal_pressure_at_300_K_MPa_per_K": 7.0, "zero_point_swelling_percent_of_volume": 0.85, "volume_at_300_K_Å3_per_atom": 7.64, "density_at_300_K_g_per_cm3": 7.57, "static_bulk_modulus_GPa": 322, "bulk_modulus_at_0_K_GPa": 312, "bulk_modulus_at_300_K_GPa": 308, "heat_capacity_at_constant_pressure_at_300_K_J_per_K_mol_atoms": 18.2, "specific_heat_at_300_K_J_per_g_K": 0.523, "electrons_part_of_heat_capacity_J_per_K_mol_atoms": 0.2, "calculated_wavevectors": [{"at": "q = (1/2, 1/4, 1/2)", "modes_as_cm-1_and_gruneisen_parameter": [[185, 2.36], [185, 2.36], [199, 1.93], [199, 1.93], [211, 1.49], [211, 1.49], [230, 2.06], [230, 2.06], [311, 1.62], [311, 1.62], [315, 1.69], [315, 1.69], [494, 1.71], [494, 1.71], [518, 1.84], [518, 1.84], [530, 1.53], [530, 1.53], [566, 1.62], [566, 1.62], [658, 1.54], [658, 1.54], [752, 1.37], [752, 1.37]]}]}, "measured": ["Measured: density 7.25 g/cm³ (single crystal, 291 K, specific gravity).", "Measured: density 7.25 g/cm³ (291 K).", "Measured: heat capacity 34.6 J/(mol K) (B27, 298 K).", "Measured: volume 7.86 Å³/atom (diffraction)."], "ground_state": {"method": "r²SCAN", "program": "dft", "energy_above_hull_meV_per_atom": 0, "magnetic_order": "none"}, "notes_on_the_results": {"notes": ["The wavevectors were chosen by the learned potentials PET-OMAD and PET-MAD, which give 6.2 and 8.0 × 10⁻⁶/K for the mean coefficient, on structures that the potentials relaxed and DFT didn't. To judge by them, this set may miss the mean coefficient by 0.2 × 10⁻⁶/K, and an axis by 1.2.", "By 1300 K its length along an axis has changed by over 1.7%, beyond which this first-order theory isn't trusted. At face value, and if the crystal stays solid, its mean coefficient is 10.5 × 10⁻⁶/K at 1300 K, which isn't counted as a result.", "No mode at these wavevectors has a negative Grüneisen parameter.", "In DFT the crystal has no imaginary mode at the wavevectors that were calculated for these numbers, near the volume that zero-point motion gives it. The electrons are smeared by 0.25 eV, which can hide an instability that comes from states near the Fermi level. The crystal is stable throughout the zone in the learned potentials PET-OMAD, PET-MAD and PET-OMat, on structures that the potentials relaxed and DFT didn't.", "A separate calculation of its harmonic spectrum, by frozen waves, found no imaginary mode at its own wavevectors.", "The remaining notes are on the crystal's structure and ground state.", "The ground state's bands, in r²SCAN, touch or overlap only slightly, and that functional can close a real gap."]}, "run_times": {"this_property": ["The learned potential PET-OMAD, relaxation, and quasi-harmonic phonons in supercells (8-atom unit cell): 74 s on 4 vCPUs (Intel Xeon).", "The learned potential PET-MAD, relaxation, and quasi-harmonic phonons in supercells (8-atom unit cell): 2.0 min on 4 vCPUs (Intel Xeon).", "The learned potential PET-OMat, relaxation, and quasi-harmonic phonons in supercells (8-atom unit cell): 73 s on 4 vCPUs (Intel Xeon).", "r²SCAN single point, 24 runs (8 atoms, 1,386 k-points): 14 to 22 s each on 4 vCPUs (AMD EPYC), summing to 7.3 min.", "r²SCAN single point, 18 runs (32 atoms, 5×5×5 k-mesh): 30 to 65 s each on 16 vCPUs, summing to 11 min.", "Together these used 3.6 vCPU-hours."]}}